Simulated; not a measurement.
{"formula": "C2H3KS3", "space_group": "P2_1/c", "property": "phonon spectrum", "method": {"name": "harmonic phonons by finite displacements in r²SCAN+rVV10", "program": "The DFT code for the forces and phonopy 4.13 for the interpolation, with our own scripts for the force constants and sums", "known_error": "In our tests of r²SCAN on insulators without moments, the highest optical frequency at Γ, without any longitudinal shift, was typically 1.3% from the measured one (91 crystals) and the entropy at 298 K 1.2% (62), with nine in ten within about 6 and 4%, but one soft polar mode was 30% too low."}, "notes": ["The force constants are from frozen waves at 8 distinct wavevectors, on a superlattice that is at least 13 Å across.", "The LO–TO splitting is from Born charges and ε∞ found by perturbation theory with r²SCAN.", "The sums over the modes are given whether or not the crystal survives to each temperature, and leave out anharmonicity and thermal expansion.", "An instability between the calculated wavevectors could be missed, as could a weak one to a uniform strain.", "The Debye temperature is that of a Debye spectrum with the same mean frequency, and can lie far from the usual one, which rests on the sound waves.", "The dispersion's lines are in the reciprocal axes of the conventional cell, and run from Γ up to the wave that doubles the primitive cell. A point with * is interpolated, which is least sure for the lowest branches, and can make a real mode imaginary. At ζ = 0 the longitudinal modes have their shift for that direction. Only the lowest and the highest modes are listed, and … stands for the rest.", "Wavevectors q are in the reciprocal axes of the conventional cell.", "The remaining notes are on the crystal's structure and ground state.", "The gap in r²SCAN+rVV10 is typically 20 to 30% too narrow, by our tests."], "caution": "Some of these results are doubtful; see the notes after them.", "structure": {"cell": {"a": 7.552, "b": 6.519, "c": 12.718, "beta": 91.39}, "sites": [["K", "4e", 0.0022, 0.1793, 0.1181], ["C", "4e", 0.2067, 0.1964, 0.3835], ["C", "4e", 0.4541, 0.5388, 0.1656], ["H", "4e", 0.3879, 0.0315, 0.7319], ["H", "4e", 0.4165, 0.0383, 0.5923], ["H", "4e", 0.4216, 0.7014, 0.1603], ["S", "4e", 0.0189, 0.679, 0.1285], ["S", "4e", 0.3122, 0.0096, 0.3078], ["S", "4e", 0.3205, 0.1297, 0.9548]], "relaxed_in": "r²SCAN+rVV10", "starting_structure": "a measured one from the Crystallography Open Database"}, "values": {"has_imaginary_modes": null, "highest_frequency_cm-1": 3121, "optical_frequencies_at_gamma_cm-1": [26, 35, 36, 42, 49, 50, 56, 62, 63, 64, 67, 72, 75, 77, 83, 86, 87, 90, 93, 95, 100, 101, 102, 109, 113, 117, 119, 120, 124, 135, 138, 140, 143, 144, 150, 152, 158, 158, 162, 162, 168, 238, 238, 240, 241, 303, 304, 308, 308, 345, 349, 350, 353, 497, 497, 498, 500, 508, 508, 510, 510, 713, 713, 715, 715, 845, 845, 847, 848, 948, 950, 952, 952, 971, 972, 973, 974, 1027, 1028, 1028, 1031, 1310, 1312, 1323, 1326, 1418, 1419, 1423, 1426, 1444, 1448, 1451, 1454, 3012, 3012, 3013, 3013, 3113, 3113, 3113, 3113, 3121, 3121, 3121, 3121], "frequencies_at_zone_boundary_cm-1": {"q = (0, 0, 1/2)": [18, 18, 24, 24, 35, 35, 43, 43, 58, 58, 60, 60, 66, 66, 74, 74, 78, 78, 87, 87, 91, 91, 93, 93, 106, 106, 108, 108, 116, 116, 124, 124, 139, 139, 142, 142, 147, 147, 160, 160, 164, 164, 166, 166, 238, 238, 241, 241, 304, 304, 308, 308, 346, 346, 352, 352, 497, 497, 499, 499, 508, 508, 510, 510, 713, 713, 715, 715, 846, 846, 849, 849, 949, 949, 953, 953, 971, 971, 973, 973, 1028, 1028, 1032, 1032, 1310, 1310, 1325, 1325, 1419, 1419, 1425, 1425, 1446, 1446, 1452, 1452, 3012, 3012, 3013, 3013, 3113, 3113, 3113, 3113, 3121, 3121, 3121, 3121], "q = (0, 1/2, 0)": [22, 22, 35, 35, 44, 44, 50, 50, 57, 57, 62, 62, 70, 70, 77, 77, 85, 85, 88, 88, 93, 93, 108, 108, 112, 112, 114, 114, 116, 116, 122, 122, 130, 130, 135, 135, 144, 144, 154, 154, 161, 161, 164, 164, 239, 239, 240, 240, 304, 304, 308, 308, 348, 348, 350, 350, 497, 497, 499, 499, 509, 509, 510, 510, 714, 714, 715, 715, 847, 847, 848, 848, 951, 951, 952, 952, 972, 972, 973, 973, 1028, 1028, 1034, 1034, 1316, 1316, 1319, 1319, 1421, 1421, 1423, 1423, 1448, 1448, 1451, 1451, 3012, 3012, 3012, 3012, 3113, 3113, 3113, 3113, 3121, 3121, 3121, 3121], "q = (1/2, 0, 0)": [25, 28, 37, 39, 43, 44, 47, 54, 56, 56, 57, 61, 63, 72, 79, 79, 79, 83, 86, 90, 93, 96, 97, 98, 99, 107, 112, 113, 114, 114, 120, 132, 133, 141, 141, 143, 143, 148, 152, 157, 158, 163, 163, 165, 237, 239, 240, 243, 306, 306, 307, 307, 343, 346, 346, 348, 497, 498, 498, 499, 508, 509, 509, 509, 713, 714, 715, 716, 842, 849, 855, 858, 948, 948, 953, 954, 971, 972, 972, 973, 1025, 1026, 1036, 1042, 1308, 1311, 1321, 1326, 1418, 1419, 1423, 1426, 1445, 1448, 1451, 1454, 3012, 3012, 3013, 3013, 3113, 3113, 3113, 3113, 3121, 3121, 3121, 3121], "q = (0, 1/2, 1/2)": [28, 28, 35, 35, 45, 45, 54, 54, 56, 56, 62, 62, 68, 68, 72, 72, 86, 86, 90, 90, 98, 98, 104, 104, 109, 109, 113, 113, 115, 115, 123, 123, 129, 129, 134, 134, 147, 147, 154, 154, 162, 162, 163, 163, 239, 239, 240, 240, 303, 303, 308, 308, 348, 348, 350, 350, 498, 498, 498, 498, 509, 509, 510, 510, 714, 714, 715, 715, 847, 847, 848, 848, 951, 951, 953, 953, 972, 972, 973, 973, 1028, 1028, 1033, 1033, 1316, 1316, 1319, 1319, 1422, 1422, 1423, 1423, 1449, 1449, 1451, 1451, 3012, 3012, 3013, 3013, 3113, 3113, 3113, 3113, 3121, 3121, 3121, 3121], "q = (1/2, 0, 1/2)": [29, 29, 43, 43, 46, 46, 52, 52, 57, 57, 58, 58, 68, 68, 78, 78, 82, 82, 85, 85, 90, 90, 97, 97, 103, 103, 113, 113, 115, 115, 124, 124, 138, 138, 144, 144, 149, 149, 154, 154, 159, 159, 165, 165, 238, 238, 242, 242, 306, 306, 307, 307, 344, 344, 347, 347, 497, 497, 498, 498, 508, 508, 509, 509, 714, 714, 716, 716, 844, 844, 857, 857, 948, 948, 953, 953, 971, 971, 973, 973, 1025, 1025, 1039, 1039, 1309, 1309, 1324, 1324, 1418, 1418, 1425, 1425, 1446, 1446, 1453, 1453, 3012, 3012, 3013, 3013, 3113, 3113, 3113, 3113, 3121, 3121, 3121, 3121], "q = (1/2, 1/2, 1/2)": [32, 32, 49, 49, 52, 52, 58, 58, 59, 59, 64, 64, 77, 77, 79, 79, 83, 83, 86, 86, 96, 96, 99, 99, 107, 107, 113, 113, 123, 123, 126, 126, 128, 128, 131, 131, 148, 148, 152, 152, 160, 160, 162, 162, 239, 239, 241, 241, 305, 305, 307, 307, 345, 345, 346, 346, 497, 497, 498, 498, 508, 508, 510, 510, 714, 714, 715, 715, 849, 849, 853, 853, 950, 950, 953, 953, 971, 971, 972, 972, 1025, 1025, 1039, 1039, 1314, 1314, 1317, 1317, 1421, 1421, 1423, 1423, 1449, 1449, 1451, 1451, 3012, 3012, 3012, 3012, 3113, 3113, 3113, 3113, 3121, 3121, 3121, 3121], "q = (1/2, 1/2, 0)": [34, 34, 47, 47, 48, 48, 55, 55, 61, 61, 68, 68, 74, 74, 76, 76, 85, 85, 90, 90, 99, 99, 100, 100, 106, 106, 118, 118, 120, 120, 125, 125, 130, 130, 133, 133, 143, 143, 153, 153, 159, 159, 163, 163, 239, 239, 241, 241, 305, 305, 307, 307, 345, 345, 346, 346, 497, 497, 498, 498, 508, 508, 510, 510, 714, 714, 715, 715, 848, 848, 853, 853, 950, 950, 953, 953, 971, 971, 972, 972, 1025, 1025, 1039, 1039, 1314, 1314, 1317, 1317, 1421, 1421, 1423, 1423, 1448, 1448, 1452, 1452, 3012, 3012, 3012, 3012, 3113, 3113, 3113, 3113, 3121, 3121, 3121, 3121]}, "dispersion_cm-1": {"(ζ, 0, 0)": {"ζ = 0": [0, 0, 0, 26, 35, 36, 42, 49, 50, 56, 63, 64, 64, 67, 72, 75, 78, 83, "…", 3113, 3113, 3121, 3121, 3121, 3121], "ζ = 1/4*": [16, 20, 30, 34, 36, 43, 46, 50, 52, 60, 60, 62, 64, 68, 75, "…", 3113, 3113, 3113, 3121, 3121, 3121, 3121], "ζ = 1/2": [25, 28, 37, 39, 43, 44, 47, 54, 56, 56, 57, 61, 63, 72, 79, "…", 3113, 3113, 3113, 3121, 3121, 3121, 3121]}, "(0, ζ, 0)": {"ζ = 0": [0, 0, 0, 26, 35, 36, 42, 49, 50, 56, 63, 63, 64, 67, 72, 75, 77, "…", 3113, 3113, 3121, 3121, 3121, 3121], "ζ = 1/4*": [21, 22, 23, 33, 38, 45, 48, 49, 51, 56, 56, 60, 66, 71, 75, "…", 3113, 3113, 3113, 3113, 3121, 3121, 3121, 3121], "ζ = 1/2": [22, 22, 35, 35, 44, 44, 50, 50, 57, 57, 62, 62, 70, 70, 77, 77, 85, 85, 88, 88, 93, 93, 108, 108, 112, 112, 114, 114, 116, 116, "…", 3012, 3012, 3012, 3012, 3113, 3113, 3113, 3113, 3121, 3121, 3121, 3121]}, "(0, 0, ζ)": {"ζ = 0": [0, 0, 0, 26, 35, 36, 42, 49, 50, 56, 63, 64, 64, 67, 72, 75, 78, "…", 3113, 3113, 3113, 3121, 3121, 3121, 3121], "ζ = 1/4*": [10, 12, 23, 26, 28, 37, 39, 52, 53, 55, 62, 63, 66, 67, 67, "…", 3113, 3113, 3121, 3121, 3121, 3121], "ζ = 1/2": [18, 18, 24, 24, 35, 35, 43, 43, 58, 58, 60, 60, 66, 66, 74, 74, 78, 78, 87, 87, 91, 91, 93, 93, 106, 106, 108, 108, 116, 116, "…", 3013, 3013, 3113, 3113, 3113, 3113, 3121, 3121, 3121, 3121]}}, "density_of_states": {"bin_width_cm-1": 200, "percent_of_modes": [41, 11, 7, 4, 11, 4, 4, 7, 0, 0, 0, 0, 0, 0, 0, 11]}, "mean_frequency_cm-1": 775, "mean_frequency_by_element_cm-1": {"K": 109, "C": 669, "H": 1594, "S": 249}, "debye_temperature_of_the_mean_frequency_K": 1487, "widest_gap_cm-1": 1558, "branch_groups": [{"branches": 44, "range_cm-1": [0, 171], "kinetic_energy_percent": {"S": 47, "K": 27, "C": 13, "H": 12}}, {"branches": 4, "range_cm-1": [237, 243], "kinetic_energy_percent": {"S": 48, "C": 30, "H": 21}}, {"branches": 4, "range_cm-1": [303, 308], "kinetic_energy_percent": {"S": 80, "C": 14}}, {"branches": 4, "range_cm-1": [343, 353], "kinetic_energy_percent": {"S": 74, "C": 17}}, {"branches": 4, "range_cm-1": [497, 500], "kinetic_energy_percent": {"C": 70, "S": 30}}, {"branches": 4, "range_cm-1": [508, 510], "kinetic_energy_percent": {"S": 76, "C": 22}}, {"branches": 4, "range_cm-1": [713, 716], "kinetic_energy_percent": {"C": 56, "S": 34}}, {"branches": 4, "range_cm-1": [842, 860], "kinetic_energy_percent": {"C": 81, "S": 18}}, {"branches": 4, "range_cm-1": [948, 955], "kinetic_energy_percent": {"H": 68, "C": 26}}, {"branches": 4, "range_cm-1": [971, 974], "kinetic_energy_percent": {"H": 79, "C": 18}}, {"branches": 4, "range_cm-1": [1024, 1044], "kinetic_energy_percent": {"C": 74, "S": 14, "H": 12}}, {"branches": 4, "range_cm-1": [1308, 1327], "kinetic_energy_percent": {"H": 86, "C": 13}}, {"branches": 4, "range_cm-1": [1418, 1426], "kinetic_energy_percent": {"H": 96}}, {"branches": 4, "range_cm-1": [1444, 1454], "kinetic_energy_percent": {"H": 96}}, {"branches": 4, "range_cm-1": [3012, 3013], "kinetic_energy_percent": {"H": 98}}, {"branches": 4, "range_cm-1": [3113, 3113], "kinetic_energy_percent": {"H": 90}}, {"branches": 4, "range_cm-1": [3121, 3121], "kinetic_energy_percent": {"H": 90}}], "zero_point_energy_meV_per_atom": 144.1, "vibrational_free_energy_meV_per_atom": {"50 K": 143, "100 K": 140, "200 K": 127, "298 K": 107, "600 K": 18, "1000 K": -145}, "vibrational_entropy_J_per_K_mol_atoms": {"50 K": 3.8, "100 K": 9.0, "200 K": 16.6, "298 K": 22.1, "600 K": 33.9, "1000 K": 44.1}, "isochoric_heat_capacity_J_per_K_mol_atoms": {"50 K": 5.7, "100 K": 9.3, "200 K": 12.6, "298 K": 14.8, "600 K": 18.8, "1000 K": 21.3}, "isochoric_specific_heat_at_298_K_J_per_g_K": 0.819, "mean_on_site_force_constant_N_per_m": {"K": 31, "C": 569, "H": 221, "S": 221}, "rms_displacement_along_one_axis_at_298_K_Å": null, "rms_displacement_along_one_axis_at_0_K_Å": null, "rms_displacement_by_axis_at_298_K_Å": null}, "ground_state": {"method": "r²SCAN+rVV10", "program": "dft", "energy_above_hull_meV_per_atom": 99, "magnetic_order": "none"}, "notes_on_the_results": {"notes": ["The mode of 18 cm⁻¹ at q = (0, 0, 1/2) is within the calculation's noise of zero, and so might be imaginary.", "The optical frequencies at Γ are without the shift of the longitudinal modes, which takes none above the highest.", "The zone's boundary is listed only where a wave doubles the cell. The softest mode there has 58% of its kinetic energy on S, 23% on K and 16% on C. H moves furthest.", "A mode at Γ or on the zone's boundary is too soft, beside the calculation's noise, to be sure of its frequency or that it's real, so the displacements are unsettled and may be far off, and the sums at 50 to 200 K are less sure than the rest."]}, "run_times": {"this_property": ["r²SCAN+rVV10 single point, 247 runs: from 13 s (36 atoms, 64 k-points) to 53 s (72 atoms, 32 k-points) on 16 vCPUs (AMD EPYC), summing to 2.2 h.", "r²SCAN DFPT permittivity and Born charges with their ground state (36 atoms, 24 k-points, further k-points of its own for the field's response): 31 s on 16 vCPUs (AMD EPYC).", "phonopy, phonon spectrum and thermal properties from given force constants (36 atoms): 21 s on 4 vCPUs (Intel Xeon).", "phonopy, phonon density of states from given force constants (36 atoms): 3 s on 4 vCPUs (Intel Xeon).", "phonopy, phonon dispersion from given force constants (36 atoms): 2 s on 4 vCPUs (Intel Xeon).", "Together these used 35 vCPU-hours."]}}